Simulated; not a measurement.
{"formula": "FeTi2O2(PO4)2", "space_group": "P2_1/c", "property": "magnetic ordering temperature, exchange couplings and magnons", "method": {"name": "r²SCAN+U (U = 2.5 eV on Fe and 1.4 eV on Ti) fit to collinear orders' energies, with a classical Monte Carlo", "program": "The DFT code and UppASD 6.0.2", "known_error": "On oxides and fluorides with a U it was mostly too low, and came within a quarter of the measured ordering temperature for 7 of 9 in our first test but only 1 of 11 in a second, where it gave 0.1 to 2 times the measured one, and it was far too high for a ferromagnetic iodide."}, "notes": ["These values belong to the calculated collinear order, which may well not be the real one, and another order would have others.", "The couplings are from the energies of collinear orders, with the relaxed crystal held. 17 runs were made, in cells of up to 60 atoms. The k-meshes have 18 to 27 points.", "The Curie–Weiss temperature is much rougher than an ordering temperature, and can have the wrong sign where couplings compete.", "A coupling's neighbours are the number of such pairs that an atom of its first site has, on average.", "With the same couplings, quantum spins S would have mean-field and Curie–Weiss temperatures (S + 1)/S times as large as these classical ones.", "With a U the couplings and magnons may still be too strong. Classical spins order too low, which can hide that in the temperature.", "The remaining notes are on the crystal's structure and ground state.", "In our tests on oxides, the gap in r²SCAN with a U missed measured ones by 0.5 eV on average, and was about as often too wide as too narrow.", "r²SCAN+U can choose the wrong magnetic order, or give one to a crystal that really has none."], "caution": "The crystal's structure or ground state is in some doubt; see the notes after the results.", "values": {"curie_temperature_K": 0.42, "mean_field_temperature_K": 0.85, "curie_weiss_temperature_K": 0.85, "model_keeps_the_order": true, "magnon_bandwidth_meV": 0.27, "spin_wave_stiffness_meV_Å2": 0.23, "exchange_stiffness_pJ_per_m": 0.0, "mean_spins_with_what_they_induce_μB": {"Fe": 4.0}, "chief_couplings": [{"pair": "Fe–Fe", "distance_Å": 5.21, "neighbours": 4, "J_meV": 0.06}, {"pair": "Fe–Fe", "distance_Å": 7.35, "neighbours": 2, "J_meV": -0.02}, {"pair": "Fe–Fe", "distance_Å": 7.39, "neighbours": 2, "J_meV": 0.0}, {"pair": "Fe–Fe", "distance_Å": 7.43, "neighbours": 4, "J_meV": 0.0}, {"pair": "Fe–Fe", "distance_Å": 7.45, "neighbours": 2, "J_meV": 0.0}]}, "structure": {"cell": {"a": 7.378, "b": 7.393, "c": 7.353, "beta": 119.21}, "sites": [["Fe", "2a", 0, 0, 0], ["Ti", "4e", 0.2667, 0.2241, 0.7909], ["P", "4e", 0.2475, 0.6231, 0.9982], ["O", "4e", 0.0584, 0.7496, 0.9068], ["O", "4e", 0.2278, 0.0036, 0.3226], ["O", "4e", 0.2348, 0.1629, 1.0031], ["O", "4e", 0.2561, 0.5107, 0.1769], ["O", "4e", 0.4411, 0.7409, 0.078]], "relaxed_in": "r²SCAN+U (U = 2.5 eV on Fe and 1.4 eV on Ti)", "starting_structure": "a calculated one from the Materials Project"}, "ground_state": {"method": "r²SCAN+U", "program": "dft", "energy_above_hull_meV_per_atom": 0, "magnetic_order": "ferromagnetic", "kind_of_order_is_decided_in_this_method": false}, "notes_on_the_results": {"notes": ["They are fitted to E = −Σ J e·e over pairs of unit vectors, so a positive J favours parallel spins. There are 6 couplings, out to 7.5 Å, which take in those of longer bonds. Of the couplings, 1 is too small to tell from none, and taken as none. The fit misses the energies by 0.00 meV per spin, where those energies span 0.27 meV per spin.", "All of one atom's couplings add up to: Fe +0.22 meV.", "In the model this order is stable against every small turn, so no spiral, canting or other order lies lower.", "The magnons are from linear spin-wave theory without anisotropy. Their stiffness is the geometric mean of three principal values that run from 0.04 to 0.82 meV Å².", "The remaining notes are on the crystal's structure and ground state.", "The magnetic order is undecided, since the lowest states are too close to rank with confidence."]}, "run_times": {"this_property": ["r²SCAN+U single point, 17 runs (spin-polarised): from 14 s (30 atoms, 3×3×3 k-mesh) to 2.2 min (60 atoms, 18 k-points) on 16 vCPUs (AMD EPYC), summing to 25 min.", "UppASD, classical Heisenberg Monte Carlo temperature scan with the model's ground state and spin waves (2 spins and 14 couplings per cell, supercells of some thousands of spins): 19 s on 16 vCPUs (AMD EPYC).", "Together these used 6.6 vCPU-hours."]}}